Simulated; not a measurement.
{"material": "P6₃/mmc Zr₃Al₃C₅(0001) on Pm-3m SmRh(111)", "family": "joints between two conductors", "design": {"substrate": "SmRh", "film": "Zr3Al3C5", "fit": 1}, "method": "One abrupt interface between two stoichiometric slabs in vacuum, at 0 K, with the film strained to the substrate. Indices are on the axes of each space group's standard setting. Each crystal was relaxed beforehand in r²SCAN+rVV10 in VASP. The learned potential PET-MAD ranked its faces and endings, and with D3 chose the arrangement, and but for magnetic metals and some other magnets set the film's thinning and inner displacements and each slab's far face, which DFT holds as they are. r²SCAN+rVV10 in our DFT code (PAW, 480 eV, dipole correction) relaxed up to 6 Å on each side of the interface, and the same atoms of each slab alone, for up to three pairs of endings. The values are those of the pair with the highest work of separation less the cost of its two cuts, which is the potential's less what the bare slabs gain in DFT.", "check_against_measurements": {"summary": "The works were compared with published values for 30 pairs. The 6 pairs of solid elements, whose values rest on estimated surface energies, were 0.27 J/m² off (root mean square), but the 24 of a metal on a carbide, nitride or boride, mostly measured as liquid drops and then raised by 28% (the median by which the solid metals' calculated surface energies exceed their liquids' measured surface tensions), were 1.3 J/m² too high on average, and their differences hardly beat predicting none (1.15 against 1.26 J/m²). The work functions of 41 faces, nearly all of elements, were 0.31 eV off, and 0.11 eV too low on average. Works between other compounds, and the distance, are unchecked. About a fifth of the library was added after this comparison: most of its magnets, ordered alloys and semimetals, every crystal of over 24 atoms, and those with Pr, Nd or a noble gas.", "properties": {"work of separation": {"bar": "missed, with an error in a change of 1.18 J/m², against a bar of 0.45 and 1.44 for predicting no change", "least_change_taken_as_resolved": "1.45 J/m²"}, "contact potential": {"bar": "missed, with an error in a change of 0.41 eV, against a bar of 0.30 and 0.82 for predicting no change", "least_change_taken_as_resolved": "0.45 eV"}}}, "known_limit": "Where our DFT code holds a lanthanide's 4f shell in the core, it uses pslibrary's PAW files with an added f projector. That projector was set by agreement with VASP, so a repeat in VASP isn't wholly independent.", "warnings": ["The 4f electrons of Sm are held in the core, as for a trivalent atom, by pslibrary's PAW files with an added f projector that was set by agreement with VASP.", "Nothing tests how far the two crystals would react in time, or whether this interface could be grown. Other faces, endings or oxygen contents can give very different values."], "caution": "Some of these results are doubtful; see the notes after them.", "substrate": {"formula": "SmRh", "space_group": "Pm-3m", "lattice_lengths_A": [3.468, 3.468, 3.468], "face": "(111)", "cells_in_the_ending": 1, "outer_planes_before_relaxing": "Rh, Sm at 1.0 Å, Rh at 2.0 Å", "on_the_relaxed_bare_face": "each element's outermost atom lies at a depth of 0.0 Å for Rh and 0.3 Å for Sm", "bare_work_function_eV": 3.8}, "film": {"formula": "Zr3Al3C5", "space_group": "P6_3/mmc", "lattice_lengths_A": [3.344, 3.344, 27.586], "face": "(0001)", "cells_in_the_ending": 1, "outer_planes_before_relaxing": "Al, C at 0.7 Å, Zr at 2.3 Å", "on_the_relaxed_bare_face": "each element's outermost atom lies at a depth of 0.0 Å for Al, 0.6 Å for C and 2.3 Å for Zr", "note": "The lattice lengths are the unstrained crystal's, and the bare levels the strained film's.", "bare_work_function_eV": 3.22}, "fit": "9 cells of Zr₃Al₃C₅(0001) on 4 of SmRh(111), with [1-210] along [10-1], in 83.3 Å² and 147 atoms; the film is strained by −2.2% and −2.2% in the plane and +1.4% along its normal", "values": {"work_of_separation_J_per_m2": 3.06, "shortest_distance_across_A": 2.43, "contact_potential_eV": -0.58}, "standard_errors": {}, "definitions": {"work_of_separation_J_per_m2": "The energy to part the interface into two relaxed slabs, with the film still strained.", "shortest_distance_across_A": "The shortest distance between an atom of the substrate and one of the film.", "contact_potential_eV": "The film's work function less the substrate's, on the bare faces that join."}, "search": ["the learned potential PET-MAD, with D3's dispersion, relaxed 64 placings of 4 pairs of endings, and has a work of separation of 3.15 J/m² for this one", "SmRh ends, before relaxing and in one cell of its face, in Rh, Sm at 1.0 Å, Rh at 2.0 Å", "Zr₃Al₃C₅ ends, before relaxing and in one cell of its face, in Al, C at 0.7 Å, Zr at 2.3 Å", "the potential has no spin, and was given Y in place of Sm"], "other_endings": ["in the same DFT with Zr₃Al₃C₅ ending in AlC, Al at 2.0 Å, C at 2.7 Å, which ranks 0.84 J/m² behind: contact potential +0.39 eV and work of separation 2.22 J/m², with a bare work function of 4.19 eV for Zr₃Al₃C₅ and C–Rh nearest across (its joined cell's furthest atom, of Rh, moved 1.24 Å; less sure, for a rearranged joined cell)", "in the same DFT with SmRh ending in Sm, Rh at 1.0 Å, Sm at 2.0 Å, which ranks 1.29 J/m² behind: contact potential +0.63 eV and work of separation 1.80 J/m², with a bare work function of 2.58 eV for SmRh and Al–Rh nearest across (its joined cell's furthest atom, of Rh, moved 1.10 Å)"], "bonding": "shortest distance across 2.43 Å (C–Rh, the film's atom first); contacts within 1.17 times their covalent radii and 0.7 Å of both atoms' shortest: C–Rh 3.6 per nm² at 2.43–2.45 Å, Al–Rh 14.4 per nm² at 2.48–2.63 Å, Al–Sm 7.2 per nm² at 3.04–3.17 Å", "structure": {"cell_A": [[9.809, 0.0, 0.0], [-4.905, 8.495, 0.0], [0.0, 0.0, 38.4]], "symbols": "Sm Rh Sm Rh Sm Rh Sm Rh Sm Rh Sm Rh Sm Rh Sm Rh Sm Rh Sm Rh Sm Rh Sm Rh Sm Rh Sm Rh Sm Rh Sm Rh Sm Rh Sm Rh Sm Rh Sm Rh Sm Rh Sm Rh Sm Rh Sm Rh Al C Al C Zr C Zr C Zr C Al Al C Al C Zr C Zr C Zr C Al Al C Al C Zr C Zr C Zr C Al Al C Al C Zr C Zr C Zr C Al Al C Al C Zr C Zr C Zr C Al Al C Al C Zr C Zr C Zr C Al Al C Al C Zr C Zr C Zr C Al Al C Al C Zr C Zr C Zr C Al Al C Al C Zr C Zr C Zr C Al", "substrate_atoms": 48, "positions_from_the_learned_potential_A": [[-0.0, 0.0, 6.99], [-0.0, 2.83, 7.99], [2.45, 1.41, 8.88], [4.9, 8.49, 9.76], [0.0, 2.83, 10.81], [2.45, 1.42, 11.72], [0.0, 0.04, 12.73], [-0.0, 2.83, 13.82], [2.47, 1.42, 14.7], [0.0, 0.04, 15.55], [-0.01, 2.83, 16.65], [3.36, 0.91, 17.62], [-2.45, 4.25, 6.99], [-2.46, 7.08, 7.99], [0.0, 5.66, 8.88], [7.36, 4.25, 9.76], [-2.45, 7.08, 10.81], [0.0, 5.66, 11.72], [-2.42, 4.23, 12.73], [-2.43, 7.1, 13.67], [0.0, 5.67, 14.71], [-2.42, 4.24, 15.55], [-2.58, 7.02, 16.51], [0.0, 6.73, 17.62], [4.9, 0.0, 6.99], [4.9, 2.83, 7.99], [7.36, 1.41, 8.88], [-0.0, 8.49, 9.76], [4.91, 2.83, 10.81], [7.36, 1.42, 11.72], [0.01, 8.49, 12.7], [4.91, 2.81, 13.66], [7.35, 1.42, 14.7], [4.91, 0.01, 15.48], [4.91, 3.0, 16.51], [6.44, 0.91, 17.62], [2.45, 4.25, 6.99], [2.45, 7.08, 7.99], [4.9, 5.66, 8.88], [2.45, 4.25, 9.76], [2.45, 7.08, 10.81], [4.9, 5.66, 11.72], [2.42, 4.23, 12.73], [2.43, 7.1, 13.66], [4.91, 5.67, 14.49], [2.43, 4.24, 15.56], [2.58, 7.01, 16.51], [4.91, 5.69, 17.21], [-3.27, 6.62, 31.41], [-1.64, 5.68, 31.17], [-1.64, 5.69, 29.21], [-3.27, 6.63, 28.31], [-1.64, 7.57, 26.87], [-1.64, 5.68, 25.6], [-3.27, 6.63, 24.18], [-1.65, 7.57, 22.8], [-1.65, 5.67, 21.48], [-3.26, 6.64, 19.98], [-1.62, 7.59, 19.31], [3.27, 0.96, 31.41], [4.9, 0.02, 31.17], [4.9, 0.02, 29.21], [3.27, 0.97, 28.31], [4.9, 1.91, 26.87], [4.9, 0.02, 25.6], [3.26, 0.97, 24.19], [4.9, 1.92, 22.8], [4.9, 0.02, 21.56], [3.26, 0.97, 20.04], [4.9, 1.89, 19.31], [4.9, 3.79, 31.41], [6.54, 2.85, 31.17], [6.54, 2.86, 29.21], [4.9, 3.8, 28.31], [6.54, 4.74, 26.87], [6.54, 2.85, 25.6], [4.9, 3.8, 24.18], [6.53, 4.74, 22.8], [6.54, 2.87, 21.49], [4.9, 3.78, 19.98], [6.5, 4.76, 19.08], [-0.0, 6.62, 31.41], [1.63, 5.68, 31.17], [1.63, 5.69, 29.21], [-0.0, 6.63, 28.31], [1.63, 7.57, 26.87], [1.63, 5.68, 25.6], [-0.0, 6.62, 24.19], [1.64, 7.57, 22.8], [1.64, 5.67, 21.48], [-0.0, 6.62, 20.03], [1.62, 7.58, 19.31], [6.54, 0.96, 31.41], [8.17, 0.02, 31.17], [8.17, 0.02, 29.21], [6.54, 0.97, 28.31], [8.17, 1.91, 26.87], [8.17, 0.02, 25.6], [6.54, 0.97, 24.19], [8.18, 1.92, 22.78], [8.19, 0.02, 21.49], [6.54, 0.97, 20.04], [8.12, 1.88, 19.16], [-1.64, 3.79, 31.41], [-0.0, 2.85, 31.17], [-0.0, 2.86, 29.21], [-1.64, 3.8, 28.31], [-0.0, 4.74, 26.87], [-0.0, 2.85, 25.6], [-1.63, 3.8, 24.18], [-0.0, 4.73, 22.78], [-0.01, 2.85, 21.44], [-1.64, 3.8, 19.87], [-0.0, 4.79, 19.16], [3.27, 6.62, 31.41], [4.9, 5.68, 31.17], [4.9, 5.69, 29.21], [3.27, 6.63, 28.31], [4.9, 7.57, 26.87], [4.9, 5.68, 25.6], [3.27, 6.63, 24.18], [4.9, 7.57, 22.79], [4.9, 5.68, 21.47], [3.26, 6.64, 19.98], [4.9, 7.53, 19.08], [-0.0, 0.96, 31.41], [1.63, 0.02, 31.17], [1.63, 0.02, 29.21], [-0.0, 0.97, 28.31], [1.63, 1.91, 26.87], [1.63, 0.02, 25.6], [-0.0, 0.97, 24.18], [1.62, 1.91, 22.78], [1.61, 0.02, 21.49], [-0.0, 0.96, 19.86], [1.68, 1.88, 19.16], [1.63, 3.79, 31.41], [3.27, 2.85, 31.17], [3.27, 2.86, 29.21], [1.63, 3.8, 28.31], [3.27, 4.74, 26.87], [3.27, 2.85, 25.6], [1.63, 3.8, 24.18], [3.27, 4.74, 22.79], [3.26, 2.87, 21.49], [1.64, 3.8, 19.87], [3.31, 4.76, 19.08]], "relaxed_positions_A": [[-0.0, 0.0, 6.99], [-0.0, 2.83, 7.99], [2.45, 1.41, 8.88], [4.9, 8.49, 9.76], [0.0, 2.83, 10.81], [2.45, 1.42, 11.72], [-0.01, 0.06, 12.78], [-0.02, 2.84, 13.87], [2.43, 1.43, 14.83], [-0.02, 0.07, 15.64], [-0.04, 2.85, 16.87], [3.4, 0.88, 17.8], [-2.45, 4.25, 6.99], [-2.46, 7.08, 7.99], [0.0, 5.66, 8.88], [7.36, 4.25, 9.76], [-2.45, 7.08, 10.81], [0.0, 5.66, 11.72], [-2.42, 4.23, 12.78], [-2.43, 7.1, 13.75], [-0.01, 5.67, 14.82], [-2.44, 4.25, 15.63], [-2.59, 7.02, 16.68], [0.0, 6.77, 17.8], [4.9, 0.0, 6.99], [4.9, 2.83, 7.99], [7.36, 1.41, 8.88], [-0.0, 8.49, 9.76], [4.91, 2.83, 10.81], [7.36, 1.42, 11.72], [-0.01, 8.5, 12.78], [4.89, 2.81, 13.74], [7.35, 1.43, 14.82], [4.89, 0.01, 15.61], [4.89, 2.99, 16.68], [6.42, 0.89, 17.8], [2.45, 4.25, 6.99], [2.45, 7.08, 7.99], [4.9, 5.66, 8.88], [2.45, 4.25, 9.76], [2.45, 7.08, 10.81], [4.9, 5.66, 11.72], [2.4, 4.23, 12.78], [2.42, 7.1, 13.74], [4.9, 5.67, 14.59], [2.38, 4.24, 15.63], [2.57, 7.01, 16.67], [4.91, 5.68, 17.4], [-3.27, 6.62, 31.6], [-1.64, 5.68, 31.36], [-1.64, 5.69, 29.4], [-3.28, 6.63, 28.5], [-1.64, 7.57, 27.06], [-1.64, 5.68, 25.79], [-3.27, 6.62, 24.38], [-1.65, 7.56, 23.0], [-1.65, 5.67, 21.69], [-3.26, 6.63, 20.18], [-1.61, 7.58, 19.51], [3.27, 0.96, 31.6], [4.9, 0.02, 31.36], [4.9, 0.02, 29.4], [3.26, 0.97, 28.5], [4.9, 1.91, 27.06], [4.9, 0.02, 25.79], [3.26, 0.96, 24.38], [4.9, 1.92, 23.0], [4.9, 0.02, 21.76], [3.27, 0.96, 20.23], [4.91, 1.87, 19.51], [4.9, 3.79, 31.6], [6.54, 2.85, 31.36], [6.53, 2.85, 29.4], [4.9, 3.8, 28.5], [6.53, 4.74, 27.06], [6.53, 2.85, 25.79], [4.9, 3.79, 24.38], [6.53, 4.74, 22.99], [6.54, 2.86, 21.69], [4.9, 3.77, 20.18], [6.49, 4.76, 19.28], [-0.0, 6.62, 31.6], [1.63, 5.68, 31.36], [1.63, 5.69, 29.4], [-0.01, 6.63, 28.5], [1.63, 7.57, 27.06], [1.63, 5.68, 25.79], [-0.0, 6.62, 24.38], [1.64, 7.57, 23.01], [1.64, 5.67, 21.69], [-0.0, 6.63, 20.24], [1.61, 7.59, 19.51], [6.53, 0.96, 31.6], [8.17, 0.02, 31.36], [8.17, 0.02, 29.4], [6.53, 0.97, 28.5], [8.17, 1.91, 27.06], [8.17, 0.02, 25.79], [6.54, 0.96, 24.38], [8.18, 1.91, 22.98], [8.18, 0.02, 21.69], [6.54, 0.96, 20.25], [8.12, 1.87, 19.36], [-1.64, 3.79, 31.6], [-0.0, 2.85, 31.36], [-0.01, 2.85, 29.4], [-1.64, 3.8, 28.5], [-0.0, 4.74, 27.06], [-0.0, 2.85, 25.79], [-1.63, 3.79, 24.38], [-0.0, 4.72, 22.98], [-0.01, 2.85, 21.64], [-1.65, 3.8, 20.07], [-0.0, 4.8, 19.36], [3.27, 6.62, 31.6], [4.9, 5.68, 31.36], [4.9, 5.69, 29.4], [3.26, 6.63, 28.5], [4.9, 7.57, 27.06], [4.9, 5.68, 25.79], [3.27, 6.63, 24.38], [4.9, 7.57, 22.99], [4.9, 5.68, 21.68], [3.25, 6.64, 20.19], [4.9, 7.52, 19.28], [-0.0, 0.96, 31.6], [1.63, 0.02, 31.36], [1.63, 0.02, 29.4], [-0.01, 0.97, 28.5], [1.63, 1.91, 27.06], [1.63, 0.02, 25.79], [-0.0, 0.96, 24.38], [1.62, 1.91, 22.98], [1.61, 0.02, 21.69], [-0.0, 0.95, 20.07], [1.68, 1.88, 19.35], [1.63, 3.79, 31.6], [3.27, 2.85, 31.36], [3.26, 2.85, 29.4], [1.63, 3.8, 28.5], [3.26, 4.74, 27.06], [3.27, 2.85, 25.79], [1.63, 3.79, 24.38], [3.27, 4.74, 22.99], [3.26, 2.87, 21.69], [1.64, 3.8, 20.07], [3.31, 4.77, 19.28]], "largest_force_eV_per_A": 0.026}, "notes_on_the_results": {"warnings": ["Zr₃Al₃C₅ has few states at its Fermi level, which its faces, strain or doping can therefore move, and it's calculated without spin–orbit coupling."]}, "run_times": ["structure search with the learned potential PET-MAD and D3 (147 atoms): 525 s on 16 vCPUs (AMD EPYC).", "r²SCAN+rVV10 relaxation of a slab in our DFT code, 7 runs (48 to 147 atoms): 53 to 787 s each on 16 vCPUs (AMD EPYC, Intel Xeon).", "r²SCAN+rVV10 single point of a slab in our DFT code, 3 runs (147 atoms): 372 to 854 s each on 60 vCPUs (AMD EPYC, Intel Xeon).", "r²SCAN+rVV10 single point of a slab in our DFT code, 4 runs (48 to 99 atoms): 71 to 167 s each on 16 vCPUs (AMD EPYC)."]}